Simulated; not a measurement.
{"formula": "Mg3Ag2Al", "space_group": "Fd-3m", "property": "relaxed structure and formation energy", "method": {"name": "r²SCAN", "program": "dft", "known_error": "On alloys and other crystals with few anions or none in our tests, it missed measured formation enthalpies by 0.05 eV per atom and volumes by 1.5% on average. Its competing phases and elements may have used any of our builds. Put on one zero, their energies agreed within 0.13 meV per atom in nine of ten, but about one magnetic run in fifty ended in another state."}, "notes": ["A learned potential took the relaxation's first steps, and DFT finished it. No distortion of lower symmetry was looked for, except any that an order of spins or orbitals brings, so the crystal may be unstable against one.", "The hull is built from a list of measured and predicted phases of these elements, in the same method. Most of those were relaxed by a learned potential and then loosely by DFT, which in a few left the potential's cell as it was.", "In our tests the cohesive energies of 22 transition metals missed by 0.4 eV per atom on average, and a compound carries its elements' errors in proportion.", "The states at the Fermi level are averaged over about 0.1 eV.", "The formation energy is relative to hcp Mg, fcc Ag and fcc Al."], "caution": "Some of these results are doubtful; see the notes after them.", "values": {"formation_energy_eV_per_atom": -0.174, "energy_above_hull_meV_per_atom": 0, "cohesive_energy_eV_per_atom": 2.58, "band_gap_eV": 0.0, "states_at_fermi_level_per_eV_per_atom": 0.28, "unenhanced_sommerfeld_coefficient_mJ_per_K2_per_mol_of_atoms": 0.67, "density_g_per_cm3": 4.6, "volume_Å3_per_atom": 18.97, "magnetic_order": "none", "dimensions_of_bonding": 3, "is_polar": false, "nearest_neighbours_Å": {"Ag–Al": 2.68, "Mg–Ag": 2.82}, "neighbours": {"Mg": "4 Ag (2 at 2.82 and 2 at 3.03 Å), 2 Al at 3.06 Å and 8 Mg (4 at 3.19 and 4 at 3.40 Å)", "Ag": "3 Al at 2.68 Å, 6 Mg (3 at 2.82 and 3 at 3.03 Å) and 3 Ag at 3.05 Å [icosahedron]", "Al": "6 Ag at 2.68 Å and 6 Mg at 3.06 Å [icosahedron]"}, "lowest_mixture_of_other_formulas": [{"formula": "Mg2Ag", "space_group": "Fd-3m", "share_of_atoms": 0.5, "formation_energy_eV_per_atom": -0.16, "structure_is_from": "Alexandria"}, {"formula": "MgAgAl", "space_group": "Cmcm", "share_of_atoms": 0.5, "formation_energy_eV_per_atom": -0.153, "structure_is_from": "our own calculations"}], "energy_above_that_mixture_meV_per_atom": -18}, "structure": {"origin_choice": 2, "cell": {"a": 12.212}, "sites": [["Mg", "48f", 0.4279, 0.125, 0.125], ["Ag", "32e", 0.2134, 0.2134, 0.2134], ["Al", "16c", 0, 0, 0]], "relaxed_in": "r²SCAN", "before_relaxation": {"source": "a guess, made by putting other elements into another crystal's structure, and relaxing or resizing it with learned potentials", "space_group": "Fd-3m", "origin_choice": 2, "cell": {"a": 12.195}, "sites": [["Mg", "48f", 0.4292, 0.125, 0.125], ["Ag", "32e", 0.2134, 0.2134, 0.2134], ["Al", "16c", 0, 0, 0]]}}, "notes_on_the_results": {"notes": ["Learned potentials relaxed some other structures of this formula and put them higher, and DFT didn't calculate them, so one may still be lower. The nearest is in space group P4/mmm, and is estimated to lie about 50 meV per atom higher.", "The relaxed crystal is itself among the listed phases, one built by analogy with a form of Mg₃Pt₂Al.", "No lower state came from starting with parallel spins."]}, "run_times": {"relaxation_and_ground_state": ["The learned potential PET-MAD, first guess at the structure, which DFT may not use (24 atoms): 7 s on 4 vCPUs (AMD EPYC).", "r²SCAN single point, 5 runs (24 atoms): from 15 s (4×4×4 k-mesh, light settings) to 32 s (6×6×6 k-mesh) on 4 vCPUs, summing to 1.8 min.", "r²SCAN relaxation (24 atoms, 5×5×5 k-mesh, 4 steps): 8 s on 16 vCPUs (AMD EPYC).", "r²SCAN single point with band energies (24 atoms, 5×5×5 k-mesh, bands at 29 k-points): 12 s on 16 vCPUs (Intel Xeon).", "Together these used 13 vCPU-minutes."]}}